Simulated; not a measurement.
{"formula": "RbGaAl2Br8", "space_group": "R-3", "property": "band gap", "method": {"name": "HSE06, without phonons or spin–orbit coupling, but for the values that name the coupling", "program": "dft"}, "notes": ["HSE06's band edges were sought on its k-mesh, at points where the ground state's bands lie at or near their edges, and where its own levels pointed to a narrower gap. So a place that symmetry doesn't fix is usually taken from those bands, and is only rough.", "Coordinates of k are in the reciprocal axes of the conventional cell."], "structure": {"cell": {"a": 6.859, "c": 28.846}, "sites": [["Rb", "3a", 0, 0, 0], ["Ga", "3b", 0, 0, 0.5], ["Al", "6c", 0, 0, 0.255], ["Br", "6c", 0, 0, 0.3347], ["Br", "18f", -0.0039, 0.3699, 0.4378]], "relaxed_in": "r²SCAN+rVV10", "starting_structure": "a calculated one from the Alexandria database"}, "values": {"band_gap_eV": 4.62, "gap_type": "indirect", "valence_top_at": "near k = (0.13, 0.13, 0.03)", "conduction_bottom_at": "zone-boundary point k = (0, 0, 1.5)", "least_direct_gap_eV": 4.75, "least_direct_gap_at": "zone-boundary point k = (0, 0, 1.5)", "band_gap_with_spin_orbit_eV": 4.6}, "ground_state": {"method": "r²SCAN+rVV10", "program": "dft", "energy_above_hull_meV_per_atom": 9, "band_gap_eV": 4.1, "magnetic_order": "none"}, "notes_on_the_results": {"notes": ["The gap with spin–orbit coupling is HSE06's, less the 0.02 eV that the coupling takes from the gap in r²SCAN on this structure."], "on_the_method": {"known_error": "In our tests on ten ionic halides to which it gave 4 to 6 eV, HSE06 was 1.1 to 2.6 eV narrower than the measured band gap."}}, "run_times": {"this_property": ["HSE06 single point with band energies (12 atoms, 16 k-points, bands at 5 k-points): 21 s on 16 vCPUs (Intel Xeon).", "r²SCAN single point, 2 runs (12 atoms): 7 s (25 k-points) and 12 s (108 k-points) on 4 vCPUs (Intel Xeon).", "r²SCAN single point with band energies (12 atoms, 25 k-points, bands at 52 k-points): 4 s on 16 vCPUs (AMD EPYC).", "r²SCAN single point with band energies (12 atoms, 25 k-points, bands at 18 k-points): 12 s on 4 vCPUs (Intel Xeon).", "r²SCAN+SOC single point with band energies (12 atoms, 25 k-points, with a search for the band edges over many further k-points): 7 s on 16 vCPUs (Intel Xeon).", "Together these used 11 vCPU-minutes.", "Of these, the runs added for a study of the band edges with spin–orbit coupling (methods run: r²SCAN, r²SCAN+SOC) used 5.0 vCPU-minutes.", "A calculation may also rest on runs that weren't added for it."]}}